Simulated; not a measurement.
{"formula": "BiCoPa2O8", "space_group": "I-4", "property": "altermagnetism and spin splitting", "method": {"name": "r²SCAN+U (U = 2.3 eV on Co)", "program": "dft", "known_error": "Its classing of a given order agreed with a second analysis for all 137 antiferromagnets in our tests, so it is as sure as the calculated order and structure."}, "notes": ["The values leave out spin–orbit coupling.", "The remaining notes are on the crystal's structure and ground state.", "Few compounds of Pa have been made, so a missing competing phase is likelier than usual.", "In our tests on oxides, the gap in r²SCAN with a U missed measured ones by 0.5 eV on average, and was about as often too wide as too narrow.", "r²SCAN+U can choose the wrong magnetic order, or give one to a crystal that really has none."], "values": {"is_altermagnet": false, "largest_spin_moment_within_a_sphere_μB": 2.94}, "structure": {"cell": {"a": 5.366, "c": 10.889}, "sites": [["Bi", "2a", 0, 0, 0], ["Co", "2c", 0, 0.5, 0.25], ["Pa", "2b", 0, 0, 0.5], ["Pa", "2d", 0, 0.5, 0.75], ["O", "8g", 0.1893, 0.292, 0.599], ["O", "8g", 0.2037, 0.2702, 0.3416]], "relaxed_in": "r²SCAN+U (U = 2.3 eV on Co)", "starting_structure": "a calculated one from the Alexandria database"}, "ground_state": {"method": "r²SCAN+U", "program": "dft", "energy_above_hull_meV_per_atom": 98, "magnetic_order": "antiferromagnetic"}, "notes_on_the_results": {"notes": ["In the calculated order, spins are opposed in all of the Co–Co pairs at 5.37 Å and in half at 6.64 Å. The real crystal's pattern can be another.", "It isn't an altermagnet, since a translation takes one spin's atoms to the other's, which makes the two spins' bands the same at every k-point. None of the orders that were searched is one."]}}